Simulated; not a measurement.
{"property": "formation energy and charge levels of a defect in a 2D semiconductor or insulator", "host": "monolayer SnS₂ (1T)", "formula": "SnS2", "defect": "Sc on a site of Sn", "symbol": "Sc_Sn", "series": ["Atoms on a site of Sn, in monolayer SnS₂, with what is put in changing", "Monolayers with Sc on the site of a cation, with the host changing"], "method": "Plane-wave PAW DFT in our DFT code, on a free-standing monolayer that repeats only in its plane, with no symmetry and no vibrations. r²SCAN+rVV10 made 62 rough relaxations in a cell of 36 sites at one k-point, from different sites, remade bonds, random moves and net spins, and from the lowest neutral shapes among 120 relaxations in a learned potential. The search had no starts from the learned potential PET-MAD. In 3,051 other cases its starts gave a neutral form over 0.1 eV (4% of a typical gap) below the other first starts' in 1.0%, and such a form of another defect in 2.4%. That test covered only neutral states. r²SCAN+rVV10 relaxed the lowest few at each charge in the main cell of 108 sites at Γ, and HSE06, which has no dispersion here, relaxed the lowest few of those, and each charge's shape at the next. r²SCAN+rVV10 also tried HSE06's lowest. rev-vdW-DF2 relaxed only r²SCAN+rVV10's lowest, or failing that HSE06's. Each of these three functionals has its own lattice, which is held. Forces were brought under 0.025 eV/Å. The charges from −2 to +2 were tried. The screened hybrid is a single point on HSE06's structure. It is r²SCAN with a share of exact exchange that follows the sheet's calculated screening, from 13% at short range to 100% at long range. Spin–orbit coupling is only in the values that name it, which are single points with any moment along the normal. Each listed charge's lowest state in the main cell was tested by our DFT code's search for lower electronic states. A charged cell is corrected to a lone defect by our own form of the dielectric-slab correction (after Komsa and others, Phys. Rev. X 4, 031044), with r²SCAN+rVV10's static polarisabilities and the far atoms' potentials.", "lab_check_and_known_error": "This kind missed its lab check for levels, sites and ionisation energies, and passed it for the type of doping. The levels were measured by tunnelling in Mo and W dichalcogenides on substrates, while these sheets are free, and are themselves uncertain by 0.1 to 0.35 eV. With spin–orbit shifts added, HSE06's one-electron levels missed 21 measured depths by 0.30 eV on average (14% of the gap, against a mark of 10%), mostly by being shallower, and ordered 87% of clearly different pairs rightly. Its charge transition levels missed 12 by 0.29 eV (15%), the screened hybrid's by 0.27 (14%), and both ordered only 55% rightly. HSE06 had the measured type of doping in 24 of 26 cases, and the site, shape or spin in 10 of 14, some of them measured on thicker crystals, and two hosts' ionisation energies missed by 3% on average. Before doubtful measurements were set aside those were 25 of 29, 10 of 15 and, for three hosts, 6%. No formation energy was checked against a measurement. In r²SCAN+rVV10, and mostly in Mo and W dichalcogenides, a cell about twice as large moved formation energies and levels by 0.02 eV on average (under 1% of the mean energy or gap), though a shallow carrier's can move by 0.2. In that functional VASP repeated 49 formation energies to 0.02 eV on average (0.7% of their mean size), and 99 levels to under 0.01 eV (0.3% of the gap). In 59 cases from across this kind, a search with three times the starts found an HSE06 state that was over 0.1 eV lower (4% of a typical gap) at 10 of 195 charges, by up to 0.85 eV, though at none in a Mo or W dichalcogenide.", "definitions": "A defect counts as named while its guests stay near their sites and no other atom leaves its own by most of a bond. Other defects of the same atoms, such as swaps, weren't searched in full. Charge transition levels are thermodynamic, between the lowest shapes and spins found at each charge, and include the weakly screened energy of charging a sheet in vacuum. Of the band gaps, only the screened hybrid's and G₀W₀'s have that energy too, so a level just beyond another method's edge (a negative depth) can be inside a free sheet's gap. The screened hybrid's depths can be a few tenths of an eV too large, as its gap is mostly wider than G₀W₀'s and lacks spin–orbit coupling. A substrate or a dielectric would narrow the gap, and make donors and acceptors shallower. A carrier spreads over the cell if its mean weight on the outer half of the atoms is over 60% of that on all. A charge that is only such a carrier isn't counted, and a method that doesn't hold a charge has no value for its levels. A defect that is positive at mid-gap acts as a donor, and one that is negative as an acceptor, while a neutral one may still be a deep trap. There two charges are given where a level lies within 0.1 eV, and a neutral defect's spread carrier counts as given up. The screening length is 2π times the in-plane polarisability. One-electron levels are Kohn–Sham eigenvalues above that method's valence band, aligned by the far atoms with no charge correction. They're among the ten bands on either side of the last filled one, less those that spread over the cell. Without spin or spin–orbit coupling each holds two electrons. HSE06's solid reservoirs have r²SCAN+rVV10's cells, which are scaled to its own minimum unless they hold layers, chains or molecules. In a limit that is rich in one of the host's elements, the monolayer sets the other's, and no further compound is considered. A method in which the monolayer is unstable against its elements has no such limits. Heights count from the bent sheet, and nearest atoms are in Å from the defect's middle, with z along the normal. Moments are Hirshfeld's. A small v is a vacancy.", "notes": ["Sc_Sn(0) is counted, in r²SCAN+rVV10 and the runs that start from it, with another shape. There: One Sc lies on a site of Sn, with 6 S at 2.60 (×4) and 2.61 (×2) Å and 6 Sn at 3.62 (×4) and 3.65 (×2) Å.", "At the charge -2, r²SCAN+rVV10 didn't hold a further electron at the defect.", "In the screened hybrid the charge +2 isn't listed as stable, since it's the lowest only at Fermi levels where the perfect sheet itself traps carriers, or within 0.05 eV of those."], "host_values": {"lattice_constants_Å": {"HSE06": [3.66], "r²SCAN+rVV10": [3.655], "rev-vdW-DF2": [3.683]}, "bonds_in_HSE06_Å": {"Sn–S": [2.56]}, "band_gap_eV": {"HSE06": 2.52, "screened hybrid": 3.58, "r²SCAN+rVV10": 1.95, "rev-vdW-DF2": 1.48, "r²SCAN+rVV10 with spin–orbit coupling": 1.96, "G₀W₀ from r²SCAN, on HSE06's structure": 3.38}, "valence_band_from_the_vacuum_eV": {"HSE06": -7.44, "screened hybrid": -8.03, "r²SCAN+rVV10": -7.11, "rev-vdW-DF2": -6.95, "r²SCAN+rVV10 with spin–orbit coupling": -7.11}, "static_screening_length_in_r²SCAN+rVV10_Å": 46.2, "carriers_trapped_by_the_perfect_sheet": {"about": "In the same cells and methods, the sheet with no defect was searched for a pair of holes or of electrons that traps itself, from joined atoms and broken bonds, and in HSE06 for a single carrier, from a few distortions. A positive depth means that they are lower trapped than in the band, and a negative one that the state is metastable. No barrier to trapping was calculated, and none of this was checked against a measurement.", "states": [{"carriers": "two holes", "structure_in_HSE06": "Of the host's atoms, these have drawn together: S–S from 3.66 to 2.11 Å. Of the host's atoms, these have drawn apart: S–Sn from 2.56 to 3.73 Å and S–Sn from 2.56 to 3.74 Å. The sheet bends by 0.2 Å across the cell.", "transition": "(+2/0)", "above_the_valence_band_eV": {"HSE06": 0.08, "screened hybrid": 0.51, "r²SCAN+rVV10": -0.37}}]}, "formation_energy_eV_per_formula_unit": {"HSE06": -1.36, "r²SCAN+rVV10": -1.38, "rev-vdW-DF2": -1.11}}, "formation_energy_when_neutral_eV": {"caution": "Some of these results are doubtful; see the notes after them.", "from hcp Sc and α-Sn": {"HSE06": -2.36, "r²SCAN+rVV10": -2.35, "rev-vdW-DF2": -2.3}, "on the two limits": "They are lower bounds, since a guest's own compounds with the host's elements may form first, which can raise them by several eV.", "Sn-rich, with Sc from hcp Sc": {"HSE06": -2.36, "r²SCAN+rVV10": -2.35, "rev-vdW-DF2": -2.3}, "S-rich, with Sc from hcp Sc": {"HSE06": -3.72, "r²SCAN+rVV10": -3.73, "rev-vdW-DF2": -3.41}, "notes_on_the_results": {"caution": ["At the charge 0, r²SCAN+rVV10 has another shape or spin than HSE06, and rev-vdW-DF2 starts from that."]}}, "charge_with_the_Fermi_level_at_mid_gap": {"HSE06": "-1", "screened hybrid": "-1", "r²SCAN+rVV10": "-1", "rev-vdW-DF2": "-1"}, "charges_stable_within_the_gap": {"HSE06": [1, -1], "screened hybrid": [1, -1]}, "charge_transition_levels": [{"transition": "(+2/+1)", "from_the_vacuum_eV": {"HSE06": -7.81, "screened hybrid": -7.91, "r²SCAN+rVV10": -7.85, "rev-vdW-DF2": -7.76, "r²SCAN+rVV10 with spin–orbit coupling": -7.85}, "above_the_valence_band_eV": {"HSE06": -0.37, "screened hybrid": 0.12, "r²SCAN+rVV10": -0.74, "rev-vdW-DF2": -0.82, "r²SCAN+rVV10 with spin–orbit coupling": -0.74}, "below_the_conduction_band_eV": {"HSE06": 2.89, "screened hybrid": 3.46, "r²SCAN+rVV10": 2.69, "rev-vdW-DF2": 2.3, "r²SCAN+rVV10 with spin–orbit coupling": 2.69}, "notes_on_the_results": {"caution": ["In HSE06 and the screened hybrid the perfect sheet's own level for trapped holes is deeper than this one or within 0.2 eV of it, so in this step the defect holds them little better, if at all."]}}, {"transition": "(+1/0)", "from_the_vacuum_eV": {"HSE06": -5.95, "screened hybrid": -6.17, "r²SCAN+rVV10": -6.3, "rev-vdW-DF2": -6.24, "r²SCAN+rVV10 with spin–orbit coupling": -6.29}, "above_the_valence_band_eV": {"HSE06": 1.49, "screened hybrid": 1.85, "r²SCAN+rVV10": 0.82, "rev-vdW-DF2": 0.71, "r²SCAN+rVV10 with spin–orbit coupling": 0.82}, "below_the_conduction_band_eV": {"HSE06": 1.03, "screened hybrid": 1.73, "r²SCAN+rVV10": 1.14, "rev-vdW-DF2": 0.77, "r²SCAN+rVV10 with spin–orbit coupling": 1.14}, "notes_on_the_results": {"caution": ["At the charge 0, r²SCAN+rVV10 has another shape or spin than HSE06, and rev-vdW-DF2 starts from that. In HSE06 the charge 0 is never the lowest (negative U)."]}}, {"transition": "(0/-1)", "from_the_vacuum_eV": {"HSE06": -6.83, "screened hybrid": -6.9, "r²SCAN+rVV10": -6.7, "rev-vdW-DF2": -6.55, "r²SCAN+rVV10 with spin–orbit coupling": -6.7}, "above_the_valence_band_eV": {"HSE06": 0.61, "screened hybrid": 1.13, "r²SCAN+rVV10": 0.41, "rev-vdW-DF2": 0.4, "r²SCAN+rVV10 with spin–orbit coupling": 0.41}, "below_the_conduction_band_eV": {"HSE06": 1.92, "screened hybrid": 2.46, "r²SCAN+rVV10": 1.54, "rev-vdW-DF2": 1.08, "r²SCAN+rVV10 with spin–orbit coupling": 1.54}, "notes_on_the_results": {"caution": ["At the charge 0, r²SCAN+rVV10 has another shape or spin than HSE06, and rev-vdW-DF2 starts from that. In HSE06 the charge 0 is never the lowest (negative U)."]}}, {"transition": "(+1/-1)", "from_the_vacuum_eV": {"HSE06": -6.39, "screened hybrid": -6.54, "r²SCAN+rVV10": -6.5, "rev-vdW-DF2": -6.39, "r²SCAN+rVV10 with spin–orbit coupling": -6.5}, "above_the_valence_band_eV": {"HSE06": 1.05, "screened hybrid": 1.49, "r²SCAN+rVV10": 0.61, "rev-vdW-DF2": 0.55, "r²SCAN+rVV10 with spin–orbit coupling": 0.61}, "below_the_conduction_band_eV": {"HSE06": 1.47, "screened hybrid": 2.09, "r²SCAN+rVV10": 1.34, "rev-vdW-DF2": 0.93, "r²SCAN+rVV10 with spin–orbit coupling": 1.34}}], "agreement_of_the_methods": "HSE06, r²SCAN+rVV10 and rev-vdW-DF2 agree on the sign of the formation energy from the elements, and span 0.06 eV, or 3% of the largest. HSE06, screened hybrid, r²SCAN+rVV10 and rev-vdW-DF2 agree on its charge at mid-gap. From the vacuum, the 4 functionals' (+2/+1) levels span 0.15 eV, or 6% of HSE06's gap. From the vacuum, the 4 functionals' (+1/0) levels span 0.35 eV, or 14% of HSE06's gap. From the vacuum, the 4 functionals' (0/-1) levels span 0.35 eV, or 14% of HSE06's gap. From the vacuum, the 4 functionals' (+1/-1) levels span 0.15 eV, or 6% of HSE06's gap.", "states": [{"charge": 2, "method": "HSE06", "net_spin_μB": 1, "structure": "One S lies 0.94 Å beyond the sheet's outer plane of atoms, with 1 S at 1.98 Å and 1 Sc at 2.56 Å. One Sc lies 0.20 Å along the normal and 0.15 Å sideways from a site of Sn, with 6 S at 2.52 (×2), 2.55 (×2) and 2.62 (×2) Å and 2 Sn at 3.55 and 3.65 Å. A site of S is empty, and around it Sn–Sn is 4.12 Å, against 3.66 Å in the perfect sheet. Those two sites are 2.56 Å apart. Of the host's atoms, these have drawn apart: S–Sn from 2.56 to 3.13 Å and S–Sn from 2.56 to 3.45 Å. The sheet bends by 0.2 Å across the cell.", "largest_moments_μB": ["S 0.50", "S 0.33"], "Bader_charges_e": ["S -0.22", "Sc +1.89"], "one_electron_levels_in_the_gap_eV": {"HSE06": ["1.51: down, empty, 89% on S, 8% on Sn"], "r²SCAN+rVV10 with spin–orbit coupling": ["0.62: empty"]}, "charge_correction_eV": 2.4, "nearest_atoms": ["S -0.24 -0.53 -2.41", "Sc 1.11 -0.29 -0.25", "S 0.76 -2.18 -2.01", "S 0.90 1.78 1.23", "S -0.80 -1.24 1.28", "S 2.77 -1.31 1.35", "S 2.91 0.87 -1.59", "Sn -0.84 3.17 0.23", "Sn -2.92 -0.38 0.32", "S -2.81 -2.37 -1.29", "Sn 4.66 -0.22 -0.09", "S -2.62 3.91 -1.37", "S -2.64 1.84 1.48", "S -4.44 0.74 -1.33", "S 0.89 4.00 -1.45", "Sn 2.82 2.93 -0.12", "Sn 3.01 -3.49 0.26", "Sn -1.06 -3.48 0.19"]}, {"charge": 1, "method": "HSE06", "net_spin_μB": 0, "structure": "One Sc lies 0.19 Å along the normal from a site of Sn, with 6 S at 2.53 (×2), 2.58 (×2) and 2.62 (×2) Å and 2 Sn at 3.63 Å. Of the host's atoms, these have drawn together: S–S from 3.66 to 2.07 Å. Of the host's atoms, these have drawn apart: S–Sn from 2.56 to 3.73 Å (×2). The sheet bends by 0.1 Å across the cell.", "Bader_charges_e": ["Sc +1.90"], "one_electron_levels_in_the_gap_eV": {"HSE06": ["0.08: filled, 92% on S, 7% on Sn"], "r²SCAN+rVV10 with spin–orbit coupling": ["0.07 (×2): filled"]}, "charge_correction_eV": 0.59, "nearest_atoms": ["Sc 0.00 0.00 0.30", "S -0.62 -1.55 -1.66", "S -1.65 0.24 -1.66", "S 1.81 1.04 -1.26", "S 1.83 -1.15 1.60", "S -0.08 2.16 1.60", "S -2.00 -1.16 1.54", "Sn 1.82 3.14 0.12", "Sn 3.63 0.00 0.12", "Sn -3.73 -0.17 0.00", "Sn -2.01 -3.15 0.00", "Sn -1.84 3.38 0.35", "Sn 2.01 -3.28 0.35"]}, {"charge": 0, "method": "HSE06", "net_spin_μB": 1, "structure": "One Sc lies 0.24 Å sideways from a site of Sn, with 6 S at 2.51 (×2) and 2.61 (×4) Å and 3 Sn at 3.45 and 3.55 (×2) Å. Around a taken site of Sn, S–S has closed from 3.59 to 3.15 Å.", "largest_moments_μB": ["S 0.43", "S 0.43"], "Bader_charges_e": ["Sc +1.91"], "one_electron_levels_in_the_gap_eV": {"HSE06": ["1.07: down, empty, 93% on S"], "r²SCAN+rVV10 with spin–orbit coupling": ["0.13: empty"]}, "nearest_atoms": ["Sc 0.00 0.00 0.02", "S 2.08 0.94 -1.24", "S 2.08 -0.95 1.28", "S -1.70 -1.12 1.49", "S -1.69 1.11 -1.46", "S 0.18 -2.11 -1.50", "S 0.18 2.13 1.53", "Sn -3.45 0.00 0.02", "Sn -1.60 3.16 0.06", "Sn -1.60 -3.16 -0.04", "Sn 2.04 -3.14 -0.16", "Sn 2.04 3.14 0.18", "Sn 4.08 0.00 0.02"], "next_states_found": [{"higher_by_eV": {"HSE06": 0.14}, "net_spin_μB": 1, "structure": "One Sc lies on a site of Sn, with 6 S at 2.59 (×4) and 2.61 (×2) Å and 6 Sn at 3.62 (×4) and 3.66 (×2) Å."}, {"higher_by_eV": {"HSE06": 0.61}, "net_spin_μB": 1, "structure": "One Sc lies 0.20 Å along the normal from a site of Sn, with 6 S at 2.52 (×2), 2.57 (×2) and 2.60 (×2) Å and 2 Sn at 3.62 Å. Of the host's atoms, these have drawn together: S–S from 3.66 to 2.07 Å. Of the host's atoms, these have drawn apart: S–Sn from 2.56 to 3.72 Å and S–Sn from 2.56 to 3.73 Å."}]}, {"charge": -1, "method": "HSE06", "net_spin_μB": 0, "structure": "One Sc lies on a site of Sn, with 6 S at 2.61 Å and 6 Sn at 3.62 Å.", "Bader_charges_e": ["Sc +1.94"], "one_electron_levels_in_the_gap_eV": {"HSE06": [], "r²SCAN+rVV10 with spin–orbit coupling": ["0.00 (×2): filled", "0.11 (×4): filled"]}, "charge_correction_eV": 0.61, "nearest_atoms": ["Sc 0.00 0.00 0.00", "S -1.87 1.08 -1.46", "S 1.87 1.08 -1.46", "S 0.00 -2.16 -1.46", "S 1.87 -1.08 1.46", "S 0.00 2.16 1.46", "S -1.87 -1.08 1.47", "Sn -1.81 3.14 0.00", "Sn 1.81 -3.13 0.00", "Sn 3.62 0.00 0.00", "Sn 1.81 3.14 0.00", "Sn -1.81 -3.13 0.01", "Sn -3.62 0.00 0.00"]}], "run_times": ["r²SCAN+rVV10 single point in our DFT code (36 atoms): 12 s on 4 vCPUs (AMD EPYC).", "r²SCAN+rVV10 rough relaxations of the search, up to eight in turn, in our DFT code, 15 runs (36 atoms): 40 to 789 s each on 4 vCPUs (AMD EPYC 9755).", "relaxations with a learned potential, and not DFT (36 atoms): 7 s on one shared H100.", "r²SCAN+rVV10 single point in our DFT code, 6 runs (108 atoms): 27 to 172 s each on 16 vCPUs (AMD EPYC, AMD EPYC 9755).", "r²SCAN+rVV10 relaxation in our DFT code, 8 runs (108 atoms): 137 to 333 s each on 16 vCPUs (AMD EPYC 9755).", "HSE06 single point in our DFT code (108 atoms): 14 s on one H100.", "HSE06 relaxation in our DFT code, 11 runs (108 atoms): 12 to 30 s each on one H100.", "HSE06 search for a lower electronic state in our DFT code, 4 runs (108 atoms): 26 to 43 s each on one H100.", "r²SCAN+rVV10 search for a lower electronic state in our DFT code, 4 runs (108 atoms): 228 to 368 s each on 16 vCPUs (AMD EPYC 9755, Intel Xeon 6975P-C).", "screened hybrid single point in our DFT code (108 atoms): 26 s on one H200.", "screened hybrid single point with a search for a lower electronic state in our DFT code, 4 runs (108 atoms): 32 to 92 s each on one H100.", "rev-vdW-DF2 single point in our DFT code (108 atoms): 23 s on 16 vCPUs (AMD EPYC).", "rev-vdW-DF2 relaxation with a search for a lower electronic state in our DFT code, 4 runs (108 atoms): 100 to 347 s each on 16 vCPUs (AMD EPYC 9755).", "r²SCAN+rVV10 spin–orbit single point in our DFT code (108 atoms): 13 s on one H200.", "r²SCAN+rVV10 spin–orbit single point with a search for a lower electronic state in our DFT code, 4 runs (108 atoms): 15 to 28 s each on one H100."]}